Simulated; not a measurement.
{"material": "amorphous Tb₀.₉B₀.₁O₁.₅ on 4H-SiC", "family": "amorphous insulators on GaN and silicon carbide", "design": {"channel": "4H-SiC", "host": "Tb", "guest": "B", "share": 0.1, "nitrogen": 0}, "what": "one cell of amorphous Tb₀.₉B₀.₁O₁.₅", "formula": "Tb36B4O60", "method": "Quenched from the melt with the learned potential PET-MAD, which also gave the vibrations, and relaxed with its cell in r²SCAN (our DFT code). The gap with vibrations is from one snapshot, so its difference from the gap at rest is noisy. A gap is at Γ. It passes over one filled level for every 20 anions, and up to as many empty ones that are spread over fewer than ten atoms. The optical permittivity is from r²SCAN in VASP.", "check_against_measurements": {"summary": "Barriers for holes were compared with 18 photoemission values from three groups, mostly of simple oxides on GaN. A change of insulator within one group's values was 0.63 eV off, against 1.03 eV for predicting no change, but among the metal oxides alone it was hardly better than predicting no change. Barriers for electrons failed the same check (1.6 eV off, no better than no change), and oxynitrides, the interface's own dipole and the other properties are unchecked.", "properties": {"barrier for holes": {"bar": "missed, with an error in a change of 0.63 eV, where 0.5 was allowed and predicting no change gives 1.03", "least_change_taken_as_resolved": "0.65 eV"}}, "failed": {"barrier for electrons": "an error in a change of 1.63 eV, against a bar of 0.50 and 1.60 for predicting no change"}}, "known_limit": "Against 12 measured cases on GaN and SiC, ten of this method's conduction edges were within about 0.8 eV, as often high as low. MgO's was about 3 eV too low, and that of an oxide of Al and Ti 1.5 eV too high. So a change in the barrier for electrons between insulators was no better than predicting none. Where our DFT code holds a lanthanide's 4f shell in the core, it uses pslibrary's PAW files with an added f projector. That projector was set by agreement with VASP, so a repeat in VASP isn't wholly independent.", "caveats": ["The learned potential treated Tb as Y. DFT has Tb with its 4f shell in the core, so the edges leave out any 4f levels.", "By our own rule, a cell is partly crystallised if its cations' strongest Bragg peak is over half a perfect crystal's. Glassy ones have 0.15 to 0.4 of it, and some lie between.", "The hybrid's gaps of these glasses can miss those of real films by about 2 eV either way. Silica's is 9.9 eV against a measured 8.9 (Afanas'ev and Stesmans, 2000), and MgO's barriers on GaN are 2.3 eV for holes and 0.1 for electrons, against a measured 1.2 and 2.8 (Supardan and colleagues, 2019)."], "quench_ps": 13.8, "partly_crystallised": false, "density_g_cm3": 7.658, "optical_permittivity_zz": 3.811, "gap_ev": {"r2scan": 3.964, "hse06": 4.941, "dielectric_dependent_pbe0": 5.785, "dielectric_dependent_pbe0_with_vibrations": 5.71}, "cations": {"B": {"anions_around": 3.25, "median_bond_angstrom": 1.4}, "Tb": {"anions_around": 6.278, "median_bond_angstrom": 2.312}}, "largest_force_left_ev_angstrom": 0.025, "structure_from_learned_potential": {"lattice_angstrom": [[11.424, 0.0, 0.0], [0.0, 11.424, 0.0], [0.0, 0.0, 11.424]], "sites_fractional": [["O", 0.5167, 0.2294, 0.2831], ["Tb", 0.8048, 0.9999, 0.472], ["Tb", 0.7486, 0.2551, 0.9187], ["Tb", 0.6789, 0.8782, 0.1849], ["O", 0.3535, 0.8974, 0.7375], ["O", 0.6627, 0.3288, 0.7563], ["O", 0.7572, 0.4125, 0.4231], ["Tb", 0.7467, 0.7202, 0.5881], ["Tb", 0.8075, 0.7403, 0.9624], ["Tb", 0.4771, 0.3229, 0.8352], ["O", 0.7389, 0.1827, 0.0917], ["O", 0.1527, 0.3306, 0.1647], ["Tb", 0.0222, 0.1865, 0.7501], ["Tb", 0.695, 0.5227, 0.7817], ["O", 0.4971, 0.8368, 0.2503], ["O", 0.6831, 0.4593, 0.209], ["O", 0.0845, 0.558, 0.7894], ["O", 0.9139, 0.8537, 0.5916], ["Tb", 0.5149, 0.769, 0.4258], ["O", 0.9319, 0.6346, 0.0496], ["Tb", 0.2135, 0.8977, 0.8794], ["B", 0.0027, 0.9386, 0.6187], ["O", 0.1044, 0.8949, 0.6682], ["O", 0.7243, 0.6919, 0.1418], ["O", 0.2858, 0.4659, 0.6623], ["Tb", 0.3778, 0.7656, 0.1201], ["O", 0.1322, 0.0712, 0.8872], ["Tb", 0.5328, 0.0795, 0.4068], ["O", 0.3665, 0.1569, 0.4507], ["Tb", 0.6177, 0.526, 0.0524], ["O", 0.9261, 0.321, 0.6297], ["O", 0.0091, 0.0861, 0.1262], ["Tb", 0.8509, 0.1474, 0.2338], ["O", 0.8325, 0.6819, 0.7643], ["O", 0.207, 0.8726, 0.0926], ["O", 0.5754, 0.1172, 0.8984], ["O", 0.8684, 0.124, 0.848], ["Tb", 0.0319, 0.2323, 0.4598], ["O", 0.6399, 0.6634, 0.9096], ["O", 0.3139, 0.3719, 0.9387], ["O", 0.7917, 0.4518, 0.9285], ["Tb", 0.0133, 0.7213, 0.7293], ["Tb", 0.4943, 0.748, 0.8198], ["O", 0.0571, 0.3103, 0.8901], ["Tb", 0.1925, 0.2224, 0.9985], ["O", 0.9334, 0.9373, 0.3318], ["B", 0.5768, 0.9997, 0.9302], ["O", 0.4023, 0.1838, 0.7274], ["O", 0.8282, 0.6137, 0.43], ["B", 0.7775, 0.5141, 0.4789], ["O", 0.5556, 0.5882, 0.4294], ["O", 0.2605, 0.6489, 0.213], ["Tb", 0.3052, 0.476, 0.1236], ["O", 0.3233, 0.7304, 0.9105], ["O", 0.6946, 0.0334, 0.2988], ["O", 0.6949, 0.8383, 0.4511], ["O", 0.3409, 0.1723, 0.114], ["O", 0.1589, 0.8436, 0.3956], ["O", 0.5861, 0.9189, 0.84], ["Tb", 0.7398, 0.2875, 0.5759], ["O", 0.8433, 0.1798, 0.4342], ["O", 0.1484, 0.2526, 0.6238], ["O", 0.4455, 0.5914, 0.0752], ["O", 0.484, 0.522, 0.7916], ["O", 0.9662, 0.422, 0.132], ["Tb", 0.9874, 0.7627, 0.4154], ["Tb", 0.4991, 0.0279, 0.6932], ["Tb", 0.1117, 0.9796, 0.2559], ["Tb", 0.0892, 0.4495, 0.6241], ["O", 0.0288, 0.6437, 0.2788], ["Tb", 0.9512, 0.0049, 0.9689], ["Tb", 0.0997, 0.7012, 0.1053], ["O", 0.5686, 0.707, 0.6488], ["Tb", 0.301, 0.2394, 0.2907], ["O", 0.979, 0.0506, 0.5933], ["Tb", 0.9887, 0.4759, 0.948], ["O", 0.031, 0.8235, 0.9006], ["O", 0.6432, 0.1003, 0.5649], ["Tb", 0.2077, 0.5838, 0.389], ["Tb", 0.8474, 0.5563, 0.2243], ["O", 0.3398, 0.6889, 0.5041], ["Tb", 0.542, 0.1742, 0.1032], ["O", 0.1404, 0.4108, 0.4438], ["O", 0.4473, 0.9343, 0.5143], ["O", 0.165, 0.5515, 0.0129], ["O", 0.1527, 0.1278, 0.3522], ["O", 0.748, 0.5203, 0.5971], ["O", 0.3557, 0.431, 0.3046], ["Tb", 0.2742, 0.54, 0.8497], ["O", 0.8077, 0.908, 0.0431], ["O", 0.9797, 0.289, 0.2818], ["O", 0.5552, 0.9672, 0.0446], ["Tb", 0.5577, 0.4167, 0.3475], ["Tb", 0.3312, 0.2802, 0.5829], ["B", 0.0343, 0.3468, 0.1944], ["O", 0.0723, 0.6431, 0.5513], ["Tb", 0.4573, 0.5459, 0.5919], ["O", 0.5094, 0.3693, 0.5386], ["O", 0.567, 0.3392, 0.0001], ["Tb", 0.2723, 0.8632, 0.5519]]}, "structure_after_r2scan": {"lattice_angstrom": [[11.165, -0.052, 0.614], [-0.052, 10.949, -0.395], [0.614, -0.395, 11.976]], "sites_fractional": [["O", 0.5191, 0.2172, 0.2767], ["Tb", 0.7922, 0.0152, 0.4533], ["Tb", 0.7538, 0.2244, 0.8917], ["Tb", 0.7382, 0.8533, 0.2234], ["O", 0.2895, 0.9096, 0.725], ["O", 0.6789, 0.3205, 0.7494], ["O", 0.7414, 0.4316, 0.4214], ["Tb", 0.712, 0.7518, 0.5996], ["Tb", 0.8615, 0.7159, 0.9474], ["Tb", 0.4917, 0.3108, 0.8376], ["O", 0.7571, 0.1446, 0.055], ["O", 0.1768, 0.3784, 0.1999], ["Tb", 0.092, 0.1459, 0.7626], ["Tb", 0.7956, 0.4984, 0.7551], ["O", 0.5113, 0.8768, 0.2511], ["O", 0.7276, 0.3912, 0.199], ["O", 0.0027, 0.5706, 0.8004], ["O", 0.8909, 0.8774, 0.5795], ["Tb", 0.5161, 0.7477, 0.3882], ["O", 0.9178, 0.6096, 0.0844], ["Tb", 0.2194, 0.8883, 0.9038], ["B", 0.9729, 0.9751, 0.5956], ["O", 0.0709, 0.9498, 0.6496], ["O", 0.6871, 0.6512, 0.2283], ["O", 0.2829, 0.4755, 0.6717], ["Tb", 0.3957, 0.8019, 0.1196], ["O", 0.1398, 0.0741, 0.9282], ["Tb", 0.5195, 0.0517, 0.3868], ["O", 0.3512, 0.1507, 0.4416], ["Tb", 0.6652, 0.5124, 0.0635], ["O", 0.9069, 0.3912, 0.6131], ["O", 0.9729, 0.0778, 0.1595], ["Tb", 0.8256, 0.2077, 0.2259], ["O", 0.8178, 0.7164, 0.7441], ["O", 0.1981, 0.8704, 0.1072], ["O", 0.5642, 0.1203, 0.8963], ["O", 0.9108, 0.1181, 0.8379], ["Tb", 0.0149, 0.2568, 0.4651], ["O", 0.6965, 0.6222, 0.9136], ["O", 0.333, 0.373, 0.9481], ["O", 0.8137, 0.4115, 0.925], ["Tb", 0.001, 0.7636, 0.7159], ["Tb", 0.5306, 0.7048, 0.8594], ["O", 0.1223, 0.3246, 0.8598], ["Tb", 0.1966, 0.2414, 0.0187], ["O", 0.914, 0.8772, 0.313], ["B", 0.5417, 0.9954, 0.9076], ["O", 0.3953, 0.1799, 0.7215], ["O", 0.8148, 0.6319, 0.4592], ["B", 0.7146, 0.5435, 0.4857], ["O", 0.5995, 0.5924, 0.4541], ["O", 0.2811, 0.6575, 0.2056], ["Tb", 0.3548, 0.4868, 0.1093], ["O", 0.3349, 0.724, 0.9158], ["O", 0.7116, 0.045, 0.292], ["O", 0.6701, 0.8509, 0.4445], ["O", 0.3391, 0.1866, 0.1214], ["O", 0.1503, 0.8549, 0.3946], ["O", 0.564, 0.9156, 0.8161], ["Tb", 0.7015, 0.2999, 0.5602], ["O", 0.8292, 0.2068, 0.421], ["O", 0.1297, 0.2585, 0.6211], ["O", 0.4903, 0.6266, 0.0575], ["O", 0.4744, 0.516, 0.7949], ["O", 0.0135, 0.3224, 0.0976], ["Tb", 0.984, 0.7504, 0.4288], ["Tb", 0.4708, 0.9906, 0.6714], ["Tb", 0.0916, 0.9785, 0.258], ["Tb", 0.0919, 0.4646, 0.6357], ["O", 0.0392, 0.6113, 0.2981], ["Tb", 0.9287, 0.0217, 0.9954], ["Tb", 0.1046, 0.6862, 0.1379], ["O", 0.529, 0.7366, 0.6728], ["Tb", 0.2975, 0.2543, 0.3025], ["O", 0.95, 0.0826, 0.5566], ["Tb", 0.9981, 0.4488, 0.9602], ["O", 0.0285, 0.8333, 0.8928], ["O", 0.6201, 0.0984, 0.5457], ["Tb", 0.2261, 0.5647, 0.3707], ["Tb", 0.8456, 0.5334, 0.2762], ["O", 0.3506, 0.6645, 0.4804], ["Tb", 0.5376, 0.1629, 0.0958], ["O", 0.181, 0.3966, 0.4519], ["O", 0.4278, 0.9117, 0.5016], ["O", 0.1671, 0.5434, 0.0206], ["O", 0.1293, 0.1508, 0.3346], ["O", 0.6897, 0.534, 0.6085], ["O", 0.3908, 0.4526, 0.285], ["Tb", 0.2766, 0.5258, 0.8547], ["O", 0.8066, 0.8716, 0.0496], ["O", 0.9713, 0.3595, 0.2924], ["O", 0.4926, 0.9574, 0.0098], ["Tb", 0.5672, 0.4035, 0.3379], ["Tb", 0.3288, 0.2756, 0.5848], ["B", 0.0551, 0.356, 0.2014], ["O", 0.0954, 0.6676, 0.5629], ["Tb", 0.4653, 0.5557, 0.6074], ["O", 0.5104, 0.3636, 0.5224], ["O", 0.56, 0.3449, 0.0172], ["Tb", 0.2491, 0.8399, 0.5448]]}, "run_times": ["r²SCAN and HSE06 on the channel's crystal in our DFT code (8 atoms): 8 s on 16 vCPUs (Intel Xeon).", "melt, quench and vibrations of the glass with PET-MAD, 6 runs (100 atoms): 2,449 to 4,213 s each on 4 vCPUs (AMD EPYC).", "r²SCAN relaxation of the glass in our DFT code, 6 runs (100 atoms): 281 to 670 s each on 16 vCPUs (Intel Xeon).", "levels of the glass in our DFT code, once with HSE06 and twice with dielectric-dependent PBE0, 6 runs (100 atoms): 306 to 444 s each on 16 vCPUs (Intel Xeon).", "melt and quench of the insulator on the channel with PET-MAD, 10 runs (275 atoms): 1,214 to 2,626 s each on 16 vCPUs (AMD EPYC).", "r²SCAN relaxation of the stack in our DFT code, 10 runs (371 atoms): 246 to 550 s each on 16 vCPUs (Intel Xeon)."]}